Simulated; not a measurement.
{"formula": "CsKMn2Br6", "space_group": "C2/c", "property": "magnetic ordering temperature, exchange couplings and magnons", "method": {"name": "r²SCAN+U+rVV10 (U = 1.7 eV on Mn) fit to collinear orders' energies, with a classical Monte Carlo", "program": "The DFT code and UppASD 6.0.2", "known_error": "On oxides and fluorides with a U it was mostly too low, and came within a quarter of the measured ordering temperature for 7 of 9 in our first test but only 1 of 11 in a second, where it gave 0.1 to 2 times the measured one, and it was far too high for a ferromagnetic iodide."}, "notes": ["These values belong to the calculated collinear order, which may well not be the real one, and another order would have others.", "The couplings are from the energies of collinear orders, with the relaxed crystal held. 14 runs were made, in cells of up to 40 atoms. The k-meshes have 6 to 12 points.", "The Curie–Weiss temperature is much rougher than an ordering temperature, and can have the wrong sign where couplings compete.", "A coupling's neighbours are the number of such pairs that an atom of its first site has, on average.", "With the same couplings, quantum spins S would have mean-field and Curie–Weiss temperatures (S + 1)/S times as large as these classical ones.", "With a U the couplings and magnons may still be too strong. Classical spins order too low, which can hide that in the temperature.", "The remaining notes are on the crystal's structure and ground state.", "In our tests on five chlorides and bromides, the gap in r²SCAN with a U was up to 1.5 eV too narrow.", "r²SCAN+U+rVV10 can choose the wrong magnetic order, or give one to a crystal that really has none."], "caution": "Some of these results are doubtful; see the notes after them.", "values": {"neel_temperature_K": null, "mean_field_temperature_K": null, "curie_weiss_temperature_K": -49, "model_keeps_the_order": null, "magnon_bandwidth_meV": null, "mean_spins_with_what_they_induce_μB": {"Mn": 5.0}, "chief_couplings": [{"pair": "Mn–Mn", "distance_Å": 4.54, "neighbours": 2, "spins": "opposed", "J_meV": -6.11}, {"pair": "Mn–Mn", "distance_Å": 5.96, "neighbours": 1, "spins": "opposed", "J_meV": -0.11}, {"pair": "Mn–Mn", "distance_Å": 6.47, "neighbours": 1, "spins": "parallel", "J_meV": -0.08}, {"pair": "Mn–Mn", "distance_Å": 7.76, "neighbours": 2, "spins": "parallel", "J_meV": -0.08}]}, "structure": {"cell": {"a": 14.931, "b": 13.042, "c": 7.756, "beta": 105.31}, "sites": [["Cs", "4e", 0, 0.1856, 0.25], ["K", "4e", 0, 0.6102, 0.25], ["Mn", "8f", 0.2169, 0.0903, 0.7514], ["Br", "8f", 0.1123, 0.4178, 0.1581], ["Br", "8f", 0.1376, 0.0337, -0.005], ["Br", "8f", 0.1649, 0.2663, 0.6612]], "relaxed_in": "r²SCAN+U+rVV10 (U = 1.7 eV on Mn)", "starting_structure": "a calculated one from the Alexandria database"}, "ground_state": {"method": "r²SCAN+U+rVV10", "program": "dft", "energy_above_hull_meV_per_atom": 88, "magnetic_order": "antiferromagnetic"}, "notes_on_the_results": {"notes": ["They are fitted to E = −Σ J e·e over pairs of unit vectors, so a positive J favours parallel spins. There are 7 couplings, out to 7.8 Å, which take in those of longer bonds. Of the couplings, 3 are too small to tell from none, and taken as none. The fit misses the energies by 0.06 meV per spin, where those energies span 12 meV per spin.", "All of one atom's couplings add up to: Mn +12.1 meV. In such a sum each counts as positive where it favours this order. In the model, parallel spins lie 12 meV per spin above this order, with the structure held.", "Cooled in UppASD, the model ends in another collinear order, 0.08 meV per spin below this order. That gain is 1.4% of the cooled state's energy. In that state the Mn–Mn pairs at 6.47 Å that are parallel in this order have a mean cosine of −1.00. The gain is under twice what the fit misses its own energies by, so it doesn't show which state is really lower.", "In a classical Monte Carlo (UppASD) the cooled state orders at 7.8 K, against 47 K in mean field. Since that state isn't the collinear order that was calculated, neither of its temperatures is given as a value. Its couplings of over a twentieth of the strongest join the spins only into chains. The Monte Carlo's figure then rests on what little holds the order together, and on the shape of the sample that was simulated, so it isn't given as a value. Whether and where the real crystal orders would also depend on quantum fluctuations and on the anisotropy, which is left out."]}, "run_times": {"this_property": ["r²SCAN+U+rVV10 single point, 14 runs (spin-polarised): from 6 s (20 atoms, 12 k-points) to 31 s (40 atoms, 9 k-points) on 16 vCPUs, summing to 4.5 min.", "UppASD, classical Heisenberg Monte Carlo temperature scan with the model's ground state (4 spins and 12 couplings per cell, supercells of some thousands of spins): 43 s on 16 vCPUs (AMD EPYC).", "Together these used 83 vCPU-minutes."]}}